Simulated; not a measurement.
{"formula": "C3H6K2N10O4", "space_group": "P-1", "property": "Bader charges", "method": {"name": "r²SCAN+rVV10, with Bader's analysis of the density", "program": "our DFT code", "known_error": "In our tests on over 100 crystals, our DFT code's and VASP's mean charges of an element differed by 0.01 e in the median, and by about 0.3 e at most, in perchlorates, where our DFT code's match a calculation with all the electrons."}, "notes": ["Sites are numbered by element in the order of the structure's list, and are given only where an element's atoms differ by 0.05 e or more.", "A Bader charge is not an oxidation state: in a salt it's usually smaller, and in an alloy it also counts how the atoms share the space.", "Our own script averages the atoms' charges, and gives any maximum of the density on a bond between two like atoms of a non-metal or metalloid to those atoms.", "The remaining notes are on the crystal's structure and ground state.", "The gap in r²SCAN+rVV10 is typically 20 to 30% too narrow, by our tests."], "structure": {"cell": {"a": 6.879, "b": 9.235, "c": 9.97, "alpha": 110.67, "beta": 108.36, "gamma": 97.03}, "sites": [["K", "2i", 0.0036, 0.1706, 0.1575], ["K", "2i", 0.4227, 0.6151, 0.687], ["C", "2i", 0.1673, 0.4002, 0.9138], ["C", "2i", 0.2913, 0.5634, 0.0118], ["C", "2i", 0.474, 0.7705, 0.2093], ["O", "2i", 0.1135, 0.3831, 0.6576], ["O", "2i", 0.1706, 0.8135, 0.6323], ["O", "2i", 0.2323, 0.4949, 0.3548], ["O", "2i", 0.3353, 0.0832, 0.0811], ["N", "2i", -0.0038, 0.1573, 0.8375], ["N", "2i", 0.0156, 0.8255, 0.2893], ["N", "2i", 0.0925, 0.3264, 0.7569], ["N", "2i", 0.1071, 0.2935, 0.9639], ["N", "2i", 0.3383, 0.6723, 0.96], ["N", "2i", 0.349, 0.1847, 0.4283], ["N", "2i", 0.3839, 0.1585, 0.5346], ["N", "2i", 0.3728, 0.6192, 0.1694], ["N", "2i", 0.4116, 0.1132, 0.6395], ["N", "2i", 0.4595, 0.8086, 0.0903], ["H", "2i", 0.0619, 0.7533, 0.5264], ["H", "2i", 0.1033, 0.5287, 0.3581], ["H", "2i", 0.2354, 0.9119, 0.6309], ["H", "2i", 0.2708, 0.5389, 0.2869], ["H", "2i", 0.3836, 0.1091, 0.0081], ["H", "2i", 0.4001, 0.9985, 0.097]], "relaxed_in": "r²SCAN+rVV10", "starting_structure": "a calculated one from the Materials Cloud three-dimensional crystals database, as copied in the data set Massive Atomic Diversity"}, "values": {"mean_charges_e": {"K": 0.88, "C": 1.21, "O": -1.12, "N": -0.46, "H": 0.61}, "charges_of_unlike_sites_e": {"C1": 1.01, "C2": 1.09, "C3": 1.55, "O1": -0.7, "O2": -1.26, "O3": -1.28, "O4": -1.26, "N1": -0.14, "N2": -0.12, "N3": -0.26, "N4": -0.72, "N5": -0.77, "N6": 0.11, "N7": -0.14, "N8": -1.27, "N9": -0.48, "N10": -0.81}, "mean_basin_volumes_Å3": {"K": 19.1, "C": 6.0, "O": 17.9, "N": 13.1, "H": 1.9}}, "ground_state": {"method": "r²SCAN+rVV10", "program": "our DFT code", "energy_above_hull_meV_per_atom": 297, "magnetic_order": "none"}, "run_times": {"this_property": ["Our DFT code, r²SCAN+rVV10 single point with Bader charges (50 atoms, 80 k-points): 35 s on 16 vCPUs (AMD EPYC)."]}}